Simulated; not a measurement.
{"formula": "Au2Zn", "space_group": "Immm", "property": "plasma frequency and Fermi velocity", "method": {"name": "r²SCAN", "program": "The DFT code and BoltzTraP2 26.3.1", "known_error": "In our tests on 28 metals, its plasma frequencies missed the measured ones by 13% in the median and were mostly too high, most of all in the magnets Fe and FeSn, at 1.7 and 2.6 times the measured."}, "notes": ["BoltzTraP2 interpolated the bands from 674 irreducible k-points. The sums over the Fermi surface are at 300 K, without spin–orbit coupling. The plasma frequency is Drude's, unscreened. All electrons are taken to have one mean free path λ, which isn't calculated. Correlations that make electrons heavier are left out."], "structure": {"cell": {"a": 2.996, "b": 3.409, "c": 9.559}, "sites": [["Au", "4i", 0, 0, 0.3465], ["Zn", "2a", 0, 0, 0]], "relaxed_in": "r²SCAN", "starting_structure": "a calculated one from the Alexandria database"}, "values": {"plasma_frequency_eV": 8.69, "rms_fermi_velocity_1e5_m_per_s": 13.8, "resistivity_times_mean_free_path_1e-16_ohm_m2": 9.15, "lowest_plasma_frequency_eV": 8.5, "highest_plasma_frequency_eV": 8.95, "resistivity_times_mean_free_path_along_best_axis_1e-16_ohm_m2": 8.55, "resistivity_times_mean_free_path_along_worst_axis_1e-16_ohm_m2": 9.51}, "ground_state": {"method": "r²SCAN", "program": "dft", "energy_above_hull_meV_per_atom": 6, "magnetic_order": "none"}, "notes_on_the_results": {"notes": ["The plasma frequency is 8.95 eV along a, 8.61 along b and 8.50 along c, with a root mean square of 8.69. On their own k-mesh, these sums have 0.25 states per eV and atom at the Fermi level.", "The resistivity times λ is 8.55 × 10⁻¹⁶ Ω m² along a, 9.46 along b and 9.51 along c, with a harmonic mean of 9.15."]}, "run_times": {"this_property": ["r²SCAN single point with band energies, 3 runs (3 atoms, 972 k-points): from 19 s (bands at 674 k-points) to 24 s (bands at 249 k-points) on 4 vCPUs (Intel Xeon), summing to 63 s.", "BoltzTraP2, band interpolation and Boltzmann transport, 2 runs (3 atoms, 3 bands): 6 s (249 irreducible k-points) and 6 s (674 irreducible k-points) on 4 vCPUs (AMD EPYC).", "Together these used 5.0 vCPU-minutes."]}}